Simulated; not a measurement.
{"formula": "Cs2Li3I5", "space_group": "C2/m", "property": "surface energy and band edges", "of": {"face": "(3 1 -1)", "termination": "Li, with Cs at 0.67 Å beneath it as cut"}, "method": {"name": "r²SCAN+rVV10 on a slab, with HSE06 for the band edges that are marked so", "program": "dft", "known_error": "In our tests on ten faces, ionisation energies were on average 0.4 eV off in HSE06 and 0.8 in r²SCAN, and up to 1.1 and 1.7 too low (MgO), and seven faces' affinities 0.3 and 0.4 eV off on average, and up to 0.9 and 1.2; the surface energy is untested."}, "notes": ["The cut breaks 5.6 Cs–I (3.78 to 3.93 Å) and 3.8 Li–I (2.74 to 3.11 Å) bonds per nm², for the two new faces together.", "The slab is bare and stoichiometric. A learned potential (PET-OMat) chose its cut and starting positions, from which r²SCAN+rVV10 relaxed it, with its middle held. A reconstruction may have been missed.", "The remaining notes are on the crystal's structure and ground state.", "The gap of a halide in r²SCAN+rVV10 is typically 25 to 35% too narrow, by our tests.", "With spin–orbit coupling a gap in r²SCAN+rVV10 is usually too narrow, so it needn't be nearer the real one than the gap without."], "structure": {"cell": {"a": 16.652, "b": 4.653, "c": 10.834, "beta": 115.58}, "sites": [["Cs", "4i", 0.1841, 0, 0.7256], ["Li", "2a", 0, 0, 0], ["Li", "4i", 0.4489, 0, 0.7071], ["I", "2d", 0, 0.5, 0.5], ["I", "4i", 0.1418, 0, 0.3079], ["I", "4i", 0.3972, 0, 0.0588]], "relaxed_in": "r²SCAN+rVV10", "starting_structure": "a calculated one from the Materials Project", "slab": {"atoms": 50, "thickness_A": 17.8, "surface_cell": {"a": 10.69, "b": 10.86, "gamma": 66.3}}}, "values": {"surface_energy_J_per_m2": 0.17, "ionisation_energy_eV": 5.63, "electron_affinity_eV": 1.08, "ionisation_energy_hse06_eV": 5.97, "electron_affinity_hse06_eV": 1.02, "gap_at_face_eV": 4.55, "tensile_surface_stress_averaged_over_directions_N_per_m": 0.0, "outer_atoms_move_out_from_slab_middle_A": {"Li": -0.46}}, "ground_state": {"method": "r²SCAN+rVV10", "program": "dft", "energy_above_hull_meV_per_atom": 0, "magnetic_order": "none"}, "notes_on_the_results": {"notes": ["The values leave out spin–orbit coupling, which takes the crystal's gap from 4.55 to 4.29 eV, and can move both band edges."]}, "run_times": {"this_property": ["The learned potential PET-OMat, first guess at the structure, which DFT may not use (10 atoms): 8 s on 4 vCPUs (AMD EPYC).", "The learned potential PET-OMat, screening and relaxations of candidate slabs, 3 runs (at most 128 atoms): from 38 s (1 face) to 6.4 min (15 faces) on 16 vCPUs, summing to 8.0 min.", "r²SCAN+rVV10 relaxation in a fixed cell, 8 runs (4 k-points, cell with vacuum): from 15 s (30 atoms, 5 steps) to 2.9 min (80 atoms, 5 steps) on 16 vCPUs, summing to 8.7 min.", "r²SCAN+rVV10 single point, 13 runs: from 7 s (30 atoms, 4 k-points, cell with vacuum) to 91 s (80 atoms, 4 k-points, cell with vacuum) on 16 vCPUs, summing to 7.5 min.", "r²SCAN+rVV10 single point, 2 runs (10 atoms): 15 s (28 k-points) and 28 s (44 k-points) on 4 vCPUs (Intel Xeon).", "r²SCAN+rVV10 single point with band energies, 4 runs (cell with vacuum): from 61 s (60 atoms, 9 k-points, bands at 17 k-points) to 4.2 min (80 atoms, 4 k-points, bands at 14 k-points) on 16 vCPUs, summing to 9.1 min.", "r²SCAN+rVV10 single point with band energies, 2 runs (10 atoms, bands at 1 k-point): 7 s (16 k-points) and 10 s (24 k-points) on 4 vCPUs (Intel Xeon).", "HSE06 single point (10 atoms, 16 k-points): 10 s on 16 vCPUs (AMD EPYC).", "HSE06 single point, 4 runs (cell with vacuum): from 2.6 min to 3.4 min (both of those: 40 atoms, 4 k-points) on 16 vCPUs (Intel Xeon), summing to 12 min.", "Together these used 12 vCPU-hours.", "These runs were for 4 cuts of its faces together."]}}